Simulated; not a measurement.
{"formula": "CsBaRhO3", "space_group": "C2/m", "property": "band gap", "method": {"name": "HSE06, without phonons or spin–orbit coupling", "program": "dft", "known_error": "In our one test on a magnet of a 4d or 5d metal HSE06's gap was about 2 eV wider than the measured one, and in 44 magnetic insulators of 3d metals it missed by 0.7 eV on average."}, "notes": ["Whether the gap is direct is judged in the zone of the magnetic cell, which is twice as large as the crystal's primitive cell and folds its bands.", "The remaining notes are on the crystal's structure and ground state.", "r²SCAN can choose the wrong magnetic order, or give one to a crystal that really has none."], "caution": "Some of these results are doubtful; see the notes after them.", "structure": {"cell": {"a": 14.11, "b": 4.098, "c": 8.541, "beta": 106.62}, "sites": [["Cs", "4i", 0.1409, 0, 0.0653], ["Ba", "4i", 0.1472, 0, 0.5781], ["Rh", "4i", 0.4928, 0, 0.7206], ["O", "4i", 0.0067, 0, 0.3039], ["O", "4i", 0.3525, 0, 0.6426], ["O", "4i", 0.3682, 0, 0.2161]], "relaxed_in": "r²SCAN", "starting_structure": "a calculated one from the Alexandria database"}, "values": {"band_gap_eV": 1.93, "gap_type": "indirect", "least_direct_gap_eV": 2.02}, "ground_state": {"method": "r²SCAN", "program": "dft", "energy_above_hull_meV_per_atom": 23, "band_gap_eV": 0.48, "magnetic_order": "antiferromagnetic"}, "notes_on_the_results": {"notes": ["HSE06 can hold up moments and open a false gap in a compound of a 4d or 5d metal that is really a metal, as many ruthenates and molybdates are.", "The remaining notes are on the crystal's structure and ground state.", "The ground state leaves out spin–orbit coupling, which is strong on Rh, and can change or remove the moments, and with them the order and any gap."]}, "run_times": {"this_property": ["HSE06 single point with band energies (24 atoms, 3×3×3 k-mesh, bands at 9 k-points, spin-polarised): 74 s on 32 vCPUs (Intel Xeon)."]}}